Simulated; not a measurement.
{"material": "amorphous SiO₂/largely crystalline HfO₂ with an oxide layer of 75% Be and 25% Th", "family": "dipole layers between amorphous silica and largely crystalline hafnia", "design": {"dopant": "Be", "codopant": "Th", "share": 25}, "added_cations_1e14_per_cm2": {"Be": 5.44, "Th": 1.81}, "method": "Learned potentials made this structure. NEP89 quenched the two films, and PET-MAD relaxed them, and then, with every mass set to 25 u, melted the middle of the stack at 5000 K, held it at 3200 K for 4.5 ps, cooled it to 1400 K in 9 ps and then to 100 K, and relaxed it. r²SCAN at 500 eV (PAW, Γ point, dipole correction) then relaxed it for up to 12 steps, towards 0.12 eV/Å. Atoms tagged 0 stayed where the potentials put them, and those tagged 2 moved as one body. The undoped stacks' and crystalline oxides' values were calculated beforehand in the DFT code, with the same PAW files. A threshold shift is the vacuum step of a blank, which is the same stack with a layer of HfO₂, less this stack's.", "check_against_measurements": "This method missed its check: for six elements, differences between mean shifts were 0.32 V off, where 0.25 was allowed and predicting no change gives 0.44. That supports a large change's direction, and not its size. The other quantities are unchecked. No measured shift was compared for Be. No measured shift was compared for Th.", "limits": "There is no silicon channel, gate metal or fixed charge, and the layer was put at the interface by hand. The potentials have no explicit long-range electrostatics. PET-MAD's energies favour large dipoles more than r²SCAN's do, so it probably exaggerates differences between layers. The slab's free faces can set its gap. The melt's height is fixed by an assumed volume for each oxide, which the added thickness mostly repeats.", "note": "This is one small glass. Its step scatters from glass to glass by 0.6 to 1.2 V, depending on the layer, so only the mean of many is a prediction. A state's shares are as the DFT code divides it among the atoms, and another division would give other shares.", "zero_of_the_shifts": "The blank only adds HfO₂ to HfO₂, which should shift nothing, yet its vacuum step lies 0.26 ± 0.05 V from that of the stack with no layer, for an unknown cause. So the zero of these shifts is unsure by about that much, and those from the blank were mostly more negative than the measured ones. This layer's mean shift is negative from the blank and positive from the stack with no layer, so the calculation doesn't show which way it moves a threshold.", "threshold_shift_of_all_cells_V": {"mean": -0.109, "standard_error": 0.065, "cells": 127, "mean_from_the_stack_with_no_layer": 0.157}, "r2SCAN": {"vacuum_step_hafnia_less_silica_eV": 1.442, "slab_gap_eV": 2.887, "highest_filled_state_shares": {"O": 0.96, "Si": 0.0, "Hf": 0.04, "Th": 0.0, "Be": 0.0}, "lowest_empty_state_shares": {"O": 0.7, "Si": 0.27, "Hf": 0.02, "Th": 0.0, "Be": 0.01}, "threshold_shift_V": -2.216, "largest_force_left_eV_per_angstrom": 0.094, "dopants": {"Be": {"effective_coordination_number": 3.34, "oxygen_bond_angstrom": 1.589, "share_of_its_oxygens_on_Si": 0.29, "share_of_its_oxygens_on_Hf": 0.76}, "Th": {"effective_coordination_number": 6.55, "oxygen_bond_angstrom": 2.359, "share_of_its_oxygens_on_Si": 0.13, "share_of_its_oxygens_on_Hf": 0.87}}, "Si_O_Si_bridges": 43, "oxygens_on_one_Si": 10, "O_O_bonds": 0}, "structure_from_the_learned_potentials": {"cell_angstrom": [10.5, 10.5, 28.0], "elements": "O O O O O O Si O O O O Si O Si O O O O O O Si Si O O O Si O O Si Si O O Si O O O Si Si O O O Si O Si O Si O O O O O Si Si Si O O Si Si O Si O Si O Si O O O Si O O O Si O O O Hf O O O Hf Hf Hf O O O Hf Hf O O O O O O O O O O O Hf O O Hf O Hf O Hf O O Hf Hf O O Hf O O Hf Hf Hf O O O O O Hf Hf Hf O O O O O O Hf O O O Hf Hf O O Hf Hf O O O O Th O Be O O Be Be O O Be Be O Be O O Th", "tags": "100011010110110101000100011010111101001101001011100110001101101100100010121122221211212212122221111112212112212121122112222121111212211211122212111111111111111111", "positions_angstrom": [[0.493, 6.941, 10.48], [0.661, 9.747, 8.133], [6.392, 0.08, 5.868], [7.056, 6.276, 7.758], [10.296, 2.992, 11.865], [6.496, 4.521, 9.587], [3.548, 4.322, 8.38], [4.41, 9.712, 12.686], [1.014, 5.761, 5.51], [5.442, 7.372, 13.379], [7.336, 4.85, 12.031], [2.032, 4.522, 5.809], [2.956, 5.888, 12.25], [6.671, 9.159, 9.846], [0.21, 8.219, 6.015], [8.537, 2.048, 9.415], [8.786, 9.761, 6.858], [3.463, 5.277, 9.68], [6.623, 9.384, 8.282], [3.448, 2.837, 9.027], [7.683, 5.137, 8.688], [5.512, 8.618, 12.291], [4.848, 4.446, 7.41], [6.923, 8.059, 5.932], [3.56, 4.6, 5.157], [10.469, 5.831, 9.442], [4.816, 4.364, 11.753], [0.083, 6.417, 7.921], [1.497, 10.453, 9.413], [8.781, 2.547, 7.882], [7.951, 8.277, 10.315], [2.298, 3.446, 11.295], [3.903, 10.46, 14.062], [2.315, 10.338, 14.436], [0.452, 0.403, 5.754], [0.059, 1.256, 13.887], [10.4, 6.648, 6.311], [6.131, 1.59, 6.435], [0.483, 4.289, 9.676], [1.183, 7.699, 12.908], [1.228, 3.154, 5.36], [0.873, 2.977, 10.658], [7.602, 1.926, 6.994], [0.953, 1.858, 6.321], [1.541, 9.367, 10.618], [5.069, 4.354, 5.804], [8.803, 5.684, 9.847], [5.442, 8.426, 10.672], [6.556, 2.477, 11.181], [2.431, 1.623, 6.93], [10.278, 2.245, 7.375], [9.512, 1.989, 12.928], [7.69, 1.442, 10.687], [3.51, 1.493, 8.123], [5.62, 2.829, 5.483], [5.017, 1.381, 7.589], [8.412, 8.391, 11.891], [6.311, 4.047, 11.145], [8.871, 6.285, 5.825], [3.285, 4.712, 11.203], [0.98, 1.475, 9.934], [7.275, 6.494, 6.166], [0.409, 2.911, 16.276], [0.699, 8.265, 11.492], [2.263, 4.556, 7.421], [8.531, 4.134, 7.75], [6.792, 0.166, 10.36], [10.399, 9.663, 6.687], [6.222, 5.468, 5.411], [3.064, 0.186, 8.932], [7.092, 9.061, 12.645], [7.186, 9.444, 6.747], [9.083, 6.952, 17.215], [4.102, 10.258, 22.831], [0.869, 5.783, 16.774], [6.401, 0.423, 17.78], [9.339, 2.612, 20.829], [7.599, 7.818, 22.785], [7.604, 10.261, 22.834], [5.85, 3.859, 22.413], [7.711, 5.23, 17.465], [7.601, 1.201, 21.308], [7.623, 1.287, 19.076], [7.592, 9.101, 18.347], [4.1, 2.565, 22.78], [4.301, 2.954, 17.57], [4.105, 6.446, 21.307], [9.352, 0.082, 21.02], [8.051, 5.127, 15.42], [4.099, 5.009, 22.839], [2.056, 10.426, 17.083], [2.345, 2.605, 20.828], [0.605, 5.005, 22.843], [9.347, 7.859, 20.828], [5.854, 0.082, 21.016], [0.659, 6.45, 19.188], [8.742, 6.898, 12.446], [4.465, 9.423, 15.239], [2.45, 6.217, 18.435], [6.094, 7.217, 16.742], [4.419, 6.338, 19.211], [5.854, 9.111, 22.406], [5.848, 2.609, 20.825], [1.769, 4.285, 15.726], [7.6, 5.01, 22.843], [8.921, 9.065, 16.781], [3.026, 4.559, 17.395], [0.595, 2.563, 22.784], [9.349, 3.86, 22.418], [4.348, 5.561, 13.87], [5.853, 5.33, 21.023], [3.684, 1.545, 18.76], [7.602, 6.449, 21.313], [2.97, 7.791, 17.502], [0.904, 5.281, 14.086], [2.355, 9.108, 22.406], [0.606, 6.443, 21.311], [2.349, 8.741, 15.951], [2.988, 6.714, 14.747], [2.361, 7.854, 20.821], [7.594, 2.567, 22.786], [4.109, 7.816, 22.779], [9.353, 5.333, 21.031], [0.928, 1.044, 15.687], [4.101, 1.196, 21.306], [5.901, 7.985, 18.69], [7.925, 3.157, 16.966], [5.71, 1.962, 16.529], [0.87, 1.281, 19.074], [0.61, 7.814, 22.778], [8.265, 8.21, 15.007], [2.353, 5.327, 21.021], [9.352, 9.112, 22.411], [9.779, 0.416, 16.748], [5.804, 4.26, 18.191], [0.603, 10.254, 22.836], [7.096, 3.227, 15.212], [6.266, 8.393, 15.225], [7.086, 6.264, 19.152], [2.35, 0.079, 21.017], [0.601, 1.195, 21.31], [2.351, 3.859, 22.413], [0.362, 8.518, 15.838], [5.854, 7.858, 20.821], [8.696, 1.044, 11.866], [3.149, 3.956, 14.158], [9.567, 2.376, 18.386], [2.878, 2.368, 15.986], [2.246, 0.798, 18.459], [7.1, 10.054, 16.078], [9.835, 9.116, 11.84], [3.632, 2.568, 14.62], [1.903, 6.411, 13.399], [5.016, 9.679, 18.317], [5.569, 4.45, 14.934], [10.233, 6.025, 17.993], [8.352, 5.774, 11.502], [8.36, 2.696, 13.817], [5.716, 5.3, 19.339], [4.418, 1.462, 13.976], [9.394, 4.683, 18.319], [9.788, 6.532, 14.872]]}, "structure_after_r2SCAN": {"cell_angstrom": [10.5, 10.5, 28.0], "elements": "O O O O O O Si O O O O Si O Si O O O O O O Si Si O O O Si O O Si Si O O Si O O O Si Si O O O Si O Si O Si O O O O O Si Si Si O O Si Si O Si O Si O Si O O O Si O O O Si O O O Hf O O O Hf Hf Hf O O O Hf Hf O O O O O O O O O O O Hf O O Hf O Hf O Hf O O Hf Hf O O Hf O O Hf Hf Hf O O O O O Hf Hf Hf O O O O O O Hf O O O Hf Hf O O Hf Hf O O O O Th O Be O O Be Be O O Be Be O Be O O Th", "tags": "100011010110110101000100011010111101001101001011100110001101101100100010121122221211212212122221111112212112212121122112222121111212211211122212111111111111111111", "positions_angstrom": [[0.519, 6.968, 10.466], [0.661, 9.747, 8.133], [6.392, 0.08, 5.868], [7.056, 6.276, 7.758], [10.336, 3.029, 11.798], [6.526, 4.465, 9.564], [3.548, 4.322, 8.38], [4.569, 9.85, 12.476], [1.014, 5.761, 5.51], [5.639, 7.478, 13.277], [7.294, 4.986, 12.019], [2.032, 4.522, 5.809], [3.166, 6.023, 12.145], [6.796, 9.22, 9.835], [0.21, 8.219, 6.015], [8.589, 2.052, 9.406], [8.786, 9.761, 6.858], [3.507, 5.302, 9.646], [6.623, 9.384, 8.282], [3.448, 2.837, 9.027], [7.683, 5.137, 8.688], [5.645, 8.702, 12.213], [4.848, 4.446, 7.41], [6.923, 8.059, 5.932], [3.56, 4.6, 5.157], [10.474, 5.856, 9.446], [4.865, 4.298, 11.675], [0.083, 6.417, 7.921], [1.507, 10.477, 9.401], [8.781, 2.547, 7.882], [8.158, 8.455, 10.268], [2.324, 3.532, 11.27], [4.183, 10.655, 13.864], [2.614, 10.519, 14.267], [0.452, 0.403, 5.754], [0.272, 1.278, 13.785], [10.4, 6.648, 6.311], [6.131, 1.59, 6.435], [0.5, 4.321, 9.635], [1.369, 7.752, 12.849], [1.228, 3.154, 5.36], [0.924, 3.025, 10.621], [7.602, 1.926, 6.994], [0.953, 1.858, 6.321], [1.613, 9.374, 10.568], [5.069, 4.354, 5.804], [8.801, 5.715, 9.833], [5.624, 8.39, 10.616], [6.734, 2.515, 11.275], [2.431, 1.623, 6.93], [10.278, 2.245, 7.375], [9.667, 1.968, 12.878], [7.793, 1.452, 10.712], [3.51, 1.493, 8.123], [5.62, 2.829, 5.483], [5.017, 1.381, 7.589], [8.552, 8.492, 11.872], [6.372, 4.048, 11.142], [8.871, 6.285, 5.825], [3.362, 4.759, 11.19], [1.023, 1.513, 9.899], [7.275, 6.494, 6.166], [0.739, 3.067, 16.079], [0.803, 8.29, 11.466], [2.263, 4.556, 7.421], [8.531, 4.134, 7.75], [6.83, 0.24, 10.322], [10.399, 9.663, 6.687], [6.222, 5.468, 5.411], [3.064, 0.186, 8.932], [7.226, 9.186, 12.593], [7.186, 9.444, 6.747], [9.469, 7.212, 17.03], [4.564, 10.571, 22.613], [1.204, 6.007, 16.554], [6.753, 0.662, 17.66], [9.801, 2.924, 20.612], [8.061, 8.131, 22.568], [8.066, 10.574, 22.616], [6.312, 4.172, 22.196], [8.112, 5.489, 17.288], [8.063, 1.514, 21.091], [8.037, 1.554, 18.877], [7.947, 9.37, 18.189], [4.562, 2.878, 22.563], [4.715, 3.222, 17.361], [4.567, 6.758, 21.09], [9.814, 0.394, 20.802], [8.367, 5.372, 15.222], [4.561, 5.322, 22.621], [2.482, 10.621, 16.927], [2.807, 2.918, 20.611], [1.067, 5.318, 22.626], [9.809, 8.172, 20.61], [6.316, 0.395, 20.799], [1.087, 6.735, 18.964], [8.823, 6.978, 12.371], [4.825, 9.636, 15.006], [2.886, 6.429, 18.289], [6.52, 7.474, 16.521], [4.862, 6.588, 19.004], [6.316, 9.423, 22.188], [6.309, 2.922, 20.608], [2.077, 4.456, 15.583], [8.062, 5.323, 22.625], [9.283, 9.309, 16.647], [3.362, 4.766, 17.238], [1.057, 2.876, 22.566], [9.811, 4.173, 22.2], [4.622, 5.7, 13.786], [6.315, 5.642, 20.806], [4.182, 1.788, 18.556], [8.063, 6.762, 21.096], [3.44, 7.949, 17.28], [1.153, 5.369, 13.935], [2.817, 9.42, 22.188], [1.067, 6.756, 21.093], [2.729, 8.94, 15.811], [3.233, 6.842, 14.605], [2.823, 8.167, 20.604], [8.056, 2.88, 22.568], [4.571, 8.129, 22.561], [9.815, 5.646, 20.813], [1.268, 1.189, 15.562], [4.563, 1.509, 21.088], [6.263, 8.218, 18.485], [8.311, 3.417, 16.812], [6.113, 2.18, 16.342], [1.345, 1.591, 18.834], [1.072, 8.126, 22.56], [8.67, 8.498, 14.81], [2.815, 5.64, 20.803], [9.814, 9.425, 22.193], [10.159, 0.63, 16.662], [6.198, 4.535, 17.995], [1.065, 10.567, 22.619], [7.399, 3.464, 15.12], [6.674, 8.674, 15.036], [7.51, 6.536, 18.942], [2.812, 0.392, 20.8], [1.062, 1.508, 21.093], [2.813, 4.172, 22.196], [0.744, 8.771, 15.702], [6.316, 8.171, 20.604], [8.844, 0.997, 11.825], [3.414, 4.104, 13.978], [9.965, 2.633, 18.222], [3.252, 2.562, 15.841], [2.711, 1.037, 18.278], [7.455, 10.298, 15.937], [9.992, 9.17, 11.899], [3.954, 2.746, 14.462], [2.163, 6.486, 13.312], [5.366, 9.897, 18.134], [5.774, 4.61, 14.933], [10.648, 6.279, 17.8], [8.358, 5.854, 11.497], [8.525, 2.708, 13.722], [6.165, 5.571, 19.157], [4.696, 1.65, 13.741], [9.808, 4.949, 18.12], [10.156, 6.772, 14.746]]}, "run_times": ["melt and quench of 2 cells with the learned potential PET-MAD, 64 runs (162 atoms): 2,350 to 7,315 s each on 4 vCPUs (AMD EPYC, Intel Xeon).", "r²SCAN relaxation, 128 runs (162 atoms): 141 to 1,270 s each on 16 vCPUs (AMD EPYC, Intel Xeon).", "HSE06 single point, 4 runs (162 atoms): 645 to 1,052 s each on 16 vCPUs (AMD EPYC, Intel Xeon)."]}